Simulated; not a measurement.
{"property": "capture of carriers at a defect's level", "host": "orthorhombic Si₂N₂O", "formula": "Si2N2O", "space_group": "Cmc2_1", "defect": "Mn on a site of Si", "symbol": "Mn_Si", "level": "(-1/-2)", "series": ["Capture at the levels of Mn_Si in orthorhombic Si₂N₂O", "Capture at the (-1/-2) level of Mn_Si in orthorhombic Si₂N₂O, alone and with a neighbouring defect", "Capture at the (-1/-2) level of defects on a site of Si in orthorhombic Si₂N₂O", "Capture at the (-1/-2) level of Mn on a cation's site, in several hosts"], "method": "Every value is calculated by DFT, and not measured, in our plane-wave PAW DFT code. Each is under its method's name: the screened hybrid HSE06; DD-r²SCAN, which is r²SCAN with a share of 1/ε∞ = 0.311 of unscreened exact exchange; the middle-range hybrid HISS; or plain r²SCAN, whose gap is too narrow. The cell has 160 sites, on r²SCAN's lattice, with one mean-value k-point and smooth cutoffs centred on 510 eV (HSE06 and HISS) and 540 eV (DD-r²SCAN and r²SCAN). Each charge's start came from a search of many sites, shapes and spins in r²SCAN and HSE06. HSE06 relaxed those starts. To find two states that a downhill path joins, one charge's structure is then given the other charge and relaxed. Each method relaxed both states at those spins, and followed each along the line through the minima, with closed shells kept unpolarised. Lower electronic states were searched for at both minima's structures, and not at the other points. The points take a looser SCF tolerance than the default, which moved a test's energy by under 0.2 meV. Where the carrier leaves its orbital on the defect, the difference of the two curves is extended as a straight line. Levels have Kumagai and Oba's correction (Phys. Rev. B 89, 195205), and count from that method's own band edges. The ions beyond the cell are added, as a second vibration that a point charge displaces, to the relaxation energies, Huang–Rhys factors, light, barriers and cross-sections. Cross-sections follow Alkauskas, Yan and Van de Walle (Phys. Rev. B 90, 075202), on each method's anharmonic curves. All take HSE06's electron–phonon coupling with the bands within 26 meV of the edge, uncorrected for the cell's charge, and a point charge's Sommerfeld factor at HSE06's harmonic mean mass. That analysis is by our own code. There is no spin–orbit coupling, dispersion term, vibrational entropy or narrowing of the gap by vibrations.", "lab_check": {"result": "This kind missed most of the marks that were set before it was compared with measurements. Only its levels passed. The figures are HSE06's, mostly for Si, Ge and GaN, and no gate oxide or silicon nitride was checked.", "levels": "Passed in HSE06 and DD-r²SCAN, and missed in the other two. 55 of 57 were found, and missed by 0.13 eV on average (10% of the gap), and by up to 0.67. DD-r²SCAN's missed by 0.13, HISS's by 0.18 and r²SCAN's by 0.28. Differences within a host missed by 0.14 eV, which is 90% of their mean size, though those over 0.2 eV had the right sign in 93% of pairs. The only three in oxides (Ga₂O₃ and ZnO) were all about 0.4 eV too shallow (34 to 71% of their depth). HSE06's gaps of GaN and AlN are 8% too narrow, and the other hybrids' 5 to 16% too wide. Oxides' gaps may be further off.", "relaxation_energies": "Missed. 20 were too large by 0.17 eV on average (53% of the measured mean), as an offset and not a factor, and the other hybrids' were larger still. In GaN about 0.07 eV of that comes from how the measured ones are defined. Changes within a host were good to 28%, and those over 0.1 eV had the right sign in 96% of pairs. Ten phonon energies were 37% too low, largely as they leave out the ions beyond the cell.", "light": "Missed. All 16 energies were too low, by 0.45 eV on average (17%; DD-r²SCAN's missed by 12% and HISS's by 11%) and by up to 1.3 in ZnO, though changes over 0.2 eV within a host all had the right sign. Ten widths in GaN were within 11% on average, but their order was unreliable.", "cross_sections": "Missed badly. 30 of 44 got a value. The 16 that release under three times their relaxation energy were off by a median factor of 10, and by up to 10⁵. The other 14 were off by a median factor of about 6,000, and by up to 10¹⁰ or more, nearly all too low, as were all 7 at attractive centres.", "barriers": "Missed. The cross-sections' own had a value for only 11, which missed by 0.02 eV on average, or as much as their size. Of the 16 classical barriers on the curves, 8 were under 0.1 eV, and the rest were 0.12 to 2.3 eV. So a high barrier or a small cross-section here doesn't show that the real capture is slow."}, "known_error": "A random sample, of 69 levels of 25 defects, was repeated in HSE06 in a cell about twice as large, at one k-point. In gaps over 2 eV the levels moved by 0.3% of the gap on average, the relaxation energies by 1.5% of their mean and the barriers by 5% of theirs. In narrower gaps those were 1.3%, 7% and 27%, the last mostly in a few cases. Cross-sections typically moved under twofold, but at worst by over 10⁵ (in Ge). By the later, fuller set of those repeats, about one in nine distances between the minima, and one in seven Huang–Rhys factors, moved by 10% or more. Searching 26 crossings in all coordinates changed their barriers by about 20% of their mean, and lowered 5 by over 0.1 eV. In a small cell, VASP's HSE06 repeated 172 sums of the two relaxation energies to 0.3% of their mean in the wider gaps, and to 0.5% in the narrower. In one more it ended in another electronic state, and was 55% higher. A barrier that rests on an extended curve is rough. Searching 47 defects again, with three times the random moves, found a state that was over 0.1 eV lower at 5 of their 154 stable charges (3%), all in oxides.", "definitions": "Q is the mass-weighted distance along the straight line from the higher charge's minimum (x = 0) to the lower's (x = 1). A charge's relaxation energy is its energy at the other's structure above its own minimum. Its phonon energy is from the cell's curvature along Q about that minimum, and its Huang–Rhys factor counts the phonons in its relaxation. A barrier on the curves is the least classical energy at which the two states meet, with the carrier at its band's edge. Tunnelling or a crossing off the line can make a real activation energy far lower, and a repulsive centre's field adds to it. Marcus's is (released − λ)²/4λ, for the mean relaxation energy λ, where the two are within twofold. A capture is inverted if it releases more than the final charge's relaxation energy. Light's energies are vertical ones, between the level and that band's edge. They're given where they lie in the gap and both charges keep the carrier on the defect, and don't show that it glows. A width is at half height, for a Gaussian. It takes one vibration along the line for all those in the cell, and so is narrower than they would give wherever soft and stiff ones both take part. A cross-section is for direct capture by many phonons alone, into one final structure, and is the coefficient over √(3kT/m), with the density-of-states mass. It leaves out capture through excited or hydrogen-like states, other vibrations, Auger capture and light, so a real one can be far larger. The carrier is taken to be in its band, though many oxides trap holes by themselves. A host's atom between the sites, with an empty site beside it, has sometimes just swung aside by about 1 Å, with its bonds whole. A small v is a vacancy.", "band_gap_eV": {"HSE06": 6.6, "DD-r²SCAN": 8.05, "HISS": 7.43, "r²SCAN": 5.63}, "level_above_valence_band_eV": {"HSE06": 3.79, "DD-r²SCAN": 4.37, "HISS": 4.11, "r²SCAN": 3.45}, "distance_between_the_minima_u½Å": {"HSE06": 2.17, "DD-r²SCAN": 2.12, "HISS": 2.12, "r²SCAN": 2.08}, "longest_move_of_an_atom_Å": {"HSE06": 0.25, "DD-r²SCAN": 0.23, "HISS": 0.23, "r²SCAN": 0.24}, "part_of_each_relaxation_energy_from_ions_beyond_the_cell_eV": 0.24, "states": [{"charge": -1, "net_spin_μB": 4, "structure_in_HSE06": "One Mn lies on a 4-fold site of Si, with 1 O at 1.81 Å and 3 N at 1.87 to 1.96 Å.", "relaxation_energy_eV": {"HSE06": 1.06, "DD-r²SCAN": 1.12, "HISS": 1.14, "r²SCAN": 0.97}, "phonon_energy_meV": {"HSE06": 40, "DD-r²SCAN": 42, "HISS": 43, "r²SCAN": 39}, "Huang_Rhys_factor": {"HSE06": 23.0, "DD-r²SCAN": 23.0, "HISS": 23.0, "r²SCAN": 21.0}}, {"charge": -2, "net_spin_μB": 5, "structure_in_HSE06": "One Mn lies on a 4-fold site of Si, with 1 O at 1.92 Å and 3 N at 2.00 to 2.03 Å.", "relaxation_energy_eV": {"HSE06": 1.06, "DD-r²SCAN": 1.13, "HISS": 1.14, "r²SCAN": 0.96}, "phonon_energy_meV": {"HSE06": 37, "DD-r²SCAN": 40, "HISS": 40, "r²SCAN": 37}, "Huang_Rhys_factor": {"HSE06": 24.0, "DD-r²SCAN": 24.0, "HISS": 24.0, "r²SCAN": 21.0}}], "electron_capture": {"reaction": "Mn_Si(-1) + e⁻ → Mn_Si(-2)", "centre": "repulsive", "energy_released_eV": {"HSE06": 2.81, "DD-r²SCAN": 3.67, "HISS": 3.32, "r²SCAN": 2.18}, "Marcus's_barrier_eV": {"HSE06": 0.71, "DD-r²SCAN": 1.46, "HISS": 1.04, "r²SCAN": 0.38}, "emitted_light_eV": {"HSE06": 1.74, "DD-r²SCAN": 2.55, "HISS": 2.18, "r²SCAN": 1.21}, "its_width_at_0_K_eV": {"HSE06": 0.59, "DD-r²SCAN": 0.61, "HISS": 0.62, "r²SCAN": 0.57}, "absorbed_light_that_frees_the_carrier_eV": {"HSE06": 3.87, "DD-r²SCAN": 4.79, "HISS": 4.47, "r²SCAN": 3.14}, "direct_multiphonon_cross_section_at_300_K_cm²": {"HSE06": 8.2e-24, "DD-r²SCAN": "under 1e-24", "HISS": "under 1e-24", "r²SCAN": 2.4e-21}, "in_HSE06": {"coupling_eV_per_u½Å": 0.034, "coupling_taken_at": "Mn_Si(-2)", "Sommerfeld_factor_at_300_K": 0.00042, "coefficient_at_300_K_cm³_per_s": 1.4e-16, "cross_section_cm²": {"150 K": "under 1e-24", "450 K": 1.1e-22}, "its_activation_energy_near_300_K_eV": 0.15}}, "hole_capture": {"reaction": "Mn_Si(-2) + h⁺ → Mn_Si(-1)", "centre": "attractive", "energy_released_eV": {"HSE06": 3.79, "DD-r²SCAN": 4.37, "HISS": 4.11, "r²SCAN": 3.45}, "barrier_rests_on_an_extended_curve_in": "HSE06, DD-r²SCAN, HISS and r²SCAN", "Marcus's_barrier_eV": {"HSE06": 1.75, "DD-r²SCAN": 2.36, "HISS": 1.92, "r²SCAN": 1.6}, "emitted_light_eV": {"HSE06": 2.73, "DD-r²SCAN": 3.26, "HISS": 2.96, "r²SCAN": 2.48}, "its_width_at_0_K_eV": {"HSE06": 0.58, "DD-r²SCAN": 0.59, "HISS": 0.6, "r²SCAN": 0.56}, "absorbed_light_that_frees_the_carrier_eV": {"HSE06": 4.85, "DD-r²SCAN": 5.5, "HISS": 5.25, "r²SCAN": 4.42}, "doubts_on_the_cross_section": "In HSE06 the capture releases over three times its relaxation energy, where one vibration gives far too little, and other routes usually take over. An attractive centre often captures much faster through its hydrogen-like states.", "direct_multiphonon_cross_section_at_300_K_cm²": {"HSE06": "under 1e-24", "DD-r²SCAN": "under 1e-24", "HISS": "under 1e-24", "r²SCAN": 1.4e-23}, "in_HSE06": {"coupling_eV_per_u½Å": 0.018, "coupling_taken_at": "Mn_Si(-1)", "Sommerfeld_factor_at_300_K": 82.0}}, "agreement_between_methods": {"the_level_lies": {"in the gap's upper half": "HSE06, DD-r²SCAN, HISS and r²SCAN"}, "the_lower_barrier_on_the_curves_is": {"the electron's": "HSE06, DD-r²SCAN, HISS and r²SCAN"}, "the_electron's_capture_is": {"inverted": "HSE06, DD-r²SCAN, HISS and r²SCAN"}, "the_hole's_capture_is": {"inverted": "HSE06, DD-r²SCAN, HISS and r²SCAN"}, "range_of_λ_among_the_hybrids_as_percent_of_its_mean": 7}, "atoms_in_HSE06": {"orbital_that_takes_the_carrier": "By Löwdin's projections at x = 0.5 and one k-point, which can make like atoms differ, it has 57% on Mn1 (mostly d), 11% on N1 (mostly p), 11% on N2 (mostly p) and 8% on O1 (mostly p), and 0% on the half of the atoms that is furthest from the defect.", "bonds_and_near_distances_that_change_most_Å_from_-1_to_-2": ["N1–Mn1 1.871 → 1.995", "O1–Mn1 1.810 → 1.920", "N2–Mn1 1.924 → 2.026", "N3–Mn1 1.965 → 2.022", "Si2–N2 1.683 → 1.642", "Si1–N1 1.684 → 1.644"], "columns": "atom | place at x = 0, in Å from the defect's middle | move to x = 1, in Å | moments at x = 0 and 1, in μB | Bader charges likewise", "nearest_atoms": ["Mn1 | 0.00 0.00 0.00 | -0.02 0.07 0.05 | 3.56 4.41 | 1.71 1.42", "O1 | 1.62 0.43 0.67 | 0.11 0.20 -0.09 | 0.09 0.10 | -1.50 -1.59", "N2 | -0.43 -1.70 0.80 | -0.06 -0.03 0.05 | 0.05 0.08 | -2.18 -2.31", "N3 | -1.22 1.30 0.84 | -0.17 0.02 0.04 | 0.08 0.08 | -2.23 -2.31", "Si1 | -0.20 -1.72 -2.40 | 0.03 0.02 -0.01 | 0.02 0.03 | 3.24 3.23", "Si2 | -0.14 -1.71 2.46 | -0.04 0.00 0.01 | 0.02 0.03 | 3.23 3.23"]}, "curves_in_HSE06": {"columns": "x | Q in u½Å | the cell's energy in eV above its own minimum, of Mn_Si(-1) | of Mn_Si(-2). Brackets mark a point that the curve leaves out, as one charge's electrons are changing their state there or before it, and a dash one that wasn't obtained.", "points": ["-1.66 | -3.61 | 2.598 | 5.813", "-1.23 | -2.66 | 1.402 | 4.100", "-0.81 | -1.76 | 0.606 | 2.719", "-0.40 | -0.87 | 0.146 | 1.625", "0.00 | 0.00 | 0.000 | 0.820", "0.25 | 0.54 | 0.055 | 0.458", "0.50 | 1.09 | 0.214 | 0.201", "0.75 | 1.63 | 0.473 | 0.050", "1.00 | 2.17 | 0.822 | 0.000", "1.42 | 3.07 | (1.557) | 0.135", "1.88 | 4.08 | – | 0.590", "2.37 | 5.14 | – | 1.389", "2.89 | 6.28 | – | 2.590"]}, "host_crystal": {"primitive_cell_Å": ["0.0000 0.0000 4.8559", "4.4423 2.7505 0.0000", "-4.4423 2.7505 0.0000"], "supercell_matrix": [[-2, 2, 1], [-2, -2, -1], [0, -2, 1]], "nearest_image_Å": 13.5, "means_over_directions_in_r²SCAN": {"optical_permittivity": 3.21, "static_permittivity": 5.98, "mean_longitudinal_optical_phonon_meV": 130}, "masses_of_one_band_and_valley_in_HSE06": {"electron": {"density_of_states": 0.46, "harmonic_mean": 0.46}, "hole": {"density_of_states": 2.3, "harmonic_mean": 2.3}}}, "run_times": ["HSE06 relaxation and search for lower electronic states in our DFT code, 3 runs (160 atoms): 27 to 37 s each on one H100.", "HSE06 in our DFT code: both charges' relaxations, the points of both curves, and the searches for lower electronic states (160 atoms): 188 s on one H100.", "HSE06 relaxation of the perfect supercell, and band edges in the primitive cell, in our DFT code (160 atoms): 15 s on one H200.", "HSE06 electron–phonon couplings with the band edges in our DFT code (160 atoms): 151 s on one H100.", "DD-r²SCAN in our DFT code: both charges' relaxations, the points of both curves, and the searches for lower electronic states (160 atoms): 280 s on one H100.", "DD-r²SCAN relaxation of the perfect supercell, and band edges in the primitive cell, in our DFT code (160 atoms): 26 s on one H200.", "HISS in our DFT code: both charges' relaxations, the points of both curves, and the searches for lower electronic states (160 atoms): 394 s on one H100.", "HISS relaxation of the perfect supercell, and band edges in the primitive cell, in our DFT code (160 atoms): 36 s on one H200.", "r²SCAN in our DFT code: both charges' relaxations, the points of both curves, and the searches for lower electronic states (160 atoms): 879 s on 32 vCPUs (AMD EPYC 9755).", "r²SCAN relaxation of the perfect supercell, and band edges in the primitive cell, in our DFT code (160 atoms): 18 s on 32 vCPUs (AMD EPYC)."]}